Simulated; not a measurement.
{"formula": "Sc6Mg5Al", "space_group": "Cmmm", "property": "relaxed structure and formation energy", "method": {"name": "r²SCAN", "program": "dft", "known_error": "On alloys and other crystals with few anions or none in our tests, it missed measured formation enthalpies by 0.05 eV per atom and volumes by 1.5% on average. Its competing phases and elements may have used any of our builds. Put on one zero, their energies agreed within 0.13 meV per atom in nine of ten, but about one magnetic run in fifty ended in another state."}, "notes": ["A learned potential took the relaxation's first steps, and DFT finished it. No distortion of lower symmetry was looked for, except any that an order of spins or orbitals brings, so the crystal may be unstable against one.", "The hull is built from a list of measured and predicted phases of these elements, in the same method. Most of those were relaxed by a learned potential and then loosely by DFT, which in a few left the potential's cell as it was.", "In our tests the cohesive energies of 22 transition metals missed by 0.4 eV per atom on average, and a compound carries its elements' errors in proportion.", "The states at the Fermi level are averaged over about 0.1 eV.", "A label such as Sc1 counts that element's sites, in the structure's order.", "The formation energy is relative to hcp Sc (ferromagnetic in r²SCAN, unlike the real metal; the moments lower that metal by about 40 meV per Sc atom), hcp Mg and fcc Al.", "Our list of phases has no other structure of this formula, so none was compared."], "structure": {"cell": {"a": 5.024, "b": 15.094, "c": 7.109}, "sites": [["Sc", "4k", 0, 0, 0.26], ["Sc", "8n", 0, 0.3382, 0.2566], ["Mg", "2b", 0.5, 0, 0], ["Mg", "4i", 0, 0.1681, 0], ["Mg", "4j", 0, 0.1707, 0.5], ["Al", "2c", 0.5, 0, 0.5]], "relaxed_in": "r²SCAN", "before_relaxation": {"source": "a calculated one from the Alexandria database", "space_group": "Cmmm", "cell": {"a": 5.018, "b": 15.085, "c": 7.114}, "sites": [["Sc", "4k", 0, 0, 0.2606], ["Sc", "8n", 0, 0.3382, 0.2568], ["Mg", "2b", 0.5, 0, 0], ["Mg", "4i", 0, 0.168, 0], ["Mg", "4j", 0, 0.1708, 0.5], ["Al", "2c", 0.5, 0, 0.5]]}}, "values": {"formation_energy_eV_per_atom": -0.121, "energy_above_hull_meV_per_atom": 1, "cohesive_energy_eV_per_atom": 3.15, "band_gap_eV": 0.0, "states_at_fermi_level_per_eV_per_atom": 1.0, "unenhanced_sommerfeld_coefficient_mJ_per_K2_per_mol_of_atoms": 2.35, "density_g_per_cm3": 2.58, "volume_Å3_per_atom": 22.46, "magnetic_order": "none", "dimensions_of_bonding": 3, "is_polar": false, "nearest_neighbours_Å": {"Sc–Al": 2.99, "Sc–Mg": 3.05}, "neighbours": {"Sc1": "2 Al at 3.04 Å, 6 Mg (2 at 3.09, 2 at 3.12 and 2 at 3.14 Å) and 6 Sc (1 at 3.41, 4 at 3.50 and 1 at 3.70 Å)", "Sc2": "1 Al at 2.99 Å, 7 Mg at 3.05 to 3.15 Å and 6 Sc at 3.46 to 3.66 Å", "Mg1": "8 Sc (4 at 3.05 and 4 at 3.12 Å), 2 Al at 3.55 Å and 4 Mg at 3.57 Å", "Mg2": "8 Sc (4 at 3.11, 2 at 3.14 and 2 at 3.15 Å) and 6 Mg (2 at 3.52, 2 at 3.55 and 2 at 3.57 Å)", "Mg3": "8 Sc (4 at 3.05, 2 at 3.06 and 2 at 3.09 Å) and 4 Mg (2 at 3.47 and 2 at 3.55 Å)", "Al": "8 Sc (4 at 2.99 and 4 at 3.04 Å) [cube]"}, "lowest_mixture_of_other_formulas": [{"formula": "Sc4Mg3Al", "space_group": "P4/mmm", "share_of_atoms": 0.667, "formation_energy_eV_per_atom": -0.163, "structure_is_by_analogy": true}, {"formula": "ScMg", "space_group": "Pm-3m", "share_of_atoms": 0.333, "formation_energy_eV_per_atom": -0.039, "structure_is_from": "the Materials Project"}], "energy_above_that_mixture_meV_per_atom": 1}, "notes_on_the_results": {"notes": ["The relaxed crystal is itself among the listed phases, one from Alexandria.", "No lower state came from starting with parallel or opposed spins. The first, coarse run had moments, which died in the relaxation."]}, "run_times": {"relaxation_and_ground_state": ["The learned potential PET-MAD, first guess at the structure, which DFT may not use (12 atoms): 11 s on 4 vCPUs (Intel Xeon).", "r²SCAN single point, 13 runs (12 atoms): from 12 s (144 k-points, light settings) to 53 s (144 k-points, spin-polarised, light settings) on 4 vCPUs (AMD EPYC), summing to 6.4 min.", "r²SCAN single point, 6 runs (spin-polarised, light settings): from 13 s (24 atoms, 80 k-points) to 18 s (12 atoms, 144 k-points) on 16 vCPUs (AMD EPYC), summing to 94 s.", "r²SCAN relaxation, 2 runs (12 atoms, 144 k-points, spin-polarised, 4 steps): 17 to 26 s each on 16 vCPUs (AMD EPYC).", "r²SCAN single point with band energies (12 atoms, 162 k-points, bands at 166 k-points): 10 s on 16 vCPUs (AMD EPYC).", "Together these used 66 vCPU-minutes."]}}